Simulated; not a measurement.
{"material": "Fm-3m ScSe(100) on P4/mmm CoPt(001)", "family": "joints between two conductors", "design": {"substrate": "CoPt", "film": "ScSe", "fit": 1}, "method": "One abrupt interface between two stoichiometric slabs in vacuum, at 0 K, with the film strained to the substrate. Indices are on the axes of each space group's standard setting. Each crystal was relaxed beforehand in r²SCAN+rVV10 in VASP. The learned potential PET-MAD ranked its faces and endings, and with D3 chose the arrangement, and but for magnetic metals and some other magnets set the film's thinning and inner displacements and each slab's far face, which DFT holds as they are. r²SCAN+rVV10 in our DFT code (PAW, 480 eV, dipole correction) relaxed up to 6 Å on each side of the interface, and the same atoms of each slab alone, for up to three pairs of endings. The values are those of the pair with the highest work of separation less the cost of its two cuts, which is the potential's less what the bare slabs gain in DFT.", "check_against_measurements": {"summary": "The works were compared with published values for 30 pairs. The 6 pairs of solid elements, whose values rest on estimated surface energies, were 0.27 J/m² off (root mean square), but the 24 of a metal on a carbide, nitride or boride, mostly measured as liquid drops and then raised by 28% (the median by which the solid metals' calculated surface energies exceed their liquids' measured surface tensions), were 1.3 J/m² too high on average, and their differences hardly beat predicting none (1.15 against 1.26 J/m²). The work functions of 41 faces, nearly all of elements, were 0.31 eV off, and 0.11 eV too low on average. Works between other compounds, and the distance, are unchecked. About a fifth of the library was added after this comparison: most of its magnets, ordered alloys and semimetals, every crystal of over 24 atoms, and those with Pr, Nd or a noble gas.", "properties": {"work of separation": {"bar": "missed, with an error in a change of 1.18 J/m², against a bar of 0.45 and 1.44 for predicting no change", "least_change_taken_as_resolved": "1.45 J/m²"}, "contact potential": {"bar": "missed, with an error in a change of 0.41 eV, against a bar of 0.30 and 0.82 for predicting no change", "least_change_taken_as_resolved": "0.45 eV"}}}, "warnings": ["Nothing tests how far the two crystals would react in time, or whether this interface could be grown. Other faces, endings or oxygen contents can give very different values."], "substrate": {"formula": "CoPt", "space_group": "P4/mmm", "lattice_lengths_A": [2.672, 2.672, 3.711], "face": "(001)", "cells_in_the_ending": 1, "outer_planes_before_relaxing": "Pt, Co at 1.9 Å", "on_the_relaxed_bare_face": "each element's outermost atom lies at a depth of 0.0 Å for Pt and 1.8 Å for Co", "bare_work_function_eV": 5.23}, "film": {"formula": "ScSe", "space_group": "Fm-3m", "lattice_lengths_A": [5.454, 5.454, 5.454], "face": "(100)", "cells_in_the_ending": 1, "outer_planes_before_relaxing": "ScSe, ScSe at 2.7 Å", "on_the_relaxed_bare_face": "each element's outermost atom lies at a depth of 0.0 Å for Se and 0.5 Å for Sc", "note": "The lattice lengths are the unstrained crystal's, and the bare levels the strained film's.", "bare_work_function_eV": 3.18}, "fit": "1 cell of ScSe(100) on 2 of CoPt(001), with [01-1] along [110], in 14.3 Å² and 26 atoms; the film is strained by −2.0% and −2.0% in the plane and +0.7% along its normal", "values": {"work_of_separation_J_per_m2": 3.07, "shortest_distance_across_A": 2.8, "contact_potential_eV": -2.06}, "standard_errors": {}, "definitions": {"work_of_separation_J_per_m2": "The energy to part the interface into two relaxed slabs, with the film still strained.", "shortest_distance_across_A": "The shortest distance between an atom of the substrate and one of the film.", "contact_potential_eV": "The film's work function less the substrate's, on the bare faces that join."}, "search": ["the learned potential PET-MAD, with D3's dispersion, relaxed 32 placings of 2 pairs of endings, and has a work of separation of 3.56 J/m² for this one", "CoPt ends, before relaxing and in one cell of its face, in Pt, Co at 1.9 Å", "ScSe ends, before relaxing and in one cell of its face, in ScSe, ScSe at 2.7 Å", "the potential has no spin, and was given Ni in place of Co", "in the search, ferromagnetic CoPt kept its bulk's structure throughout"], "other_endings": ["in the same DFT with CoPt ending in Co, Pt at 1.9 Å, which ranks 0.97 J/m² behind: contact potential −1.32 eV and work of separation 2.17 J/m², with a bare work function of 4.50 eV for CoPt and Se–Co nearest across (its joined cell's furthest atom, of Sc, moved 0.19 Å)"], "bonding": "shortest distance across 2.80 Å (Sc–Pt, the film's atom first); contacts within 1.17 times their covalent radii and 0.7 Å of both atoms' shortest: Sc–Pt 28.0 per nm² at 2.80 Å", "structure": {"cell_A": [[2.672, 2.672, 0.0], [-2.672, 2.672, 0.0], [0.0, 0.0, 40.32]], "symbols": "Co Pt Co Pt Co Pt Co Pt Co Pt Co Pt Co Pt Co Pt Sc Se Sc Se Sc Se Sc Se Sc Se", "substrate_atoms": 16, "positions_from_the_learned_potential_A": [[0.0, 0.0, 6.57], [1.34, 1.34, 8.43], [0.0, 0.0, 10.28], [1.34, 1.34, 12.14], [0.0, 0.0, 13.99], [1.34, 1.34, 15.85], [0.0, 0.0, 17.71], [1.34, 1.34, 19.56], [0.0, 2.67, 6.57], [-1.34, 1.34, 8.43], [0.0, 2.67, 10.28], [-1.34, 1.34, 12.14], [0.0, 2.67, 13.99], [-1.34, 1.34, 15.85], [0.0, 2.67, 17.71], [-1.34, 1.34, 19.56], [2.66, 2.67, 33.34], [-0.01, 2.67, 33.75], [-0.01, 2.66, 30.95], [2.66, 2.67, 30.76], [-0.0, 0.0, 28.11], [-0.0, 2.68, 28.11], [-0.01, 2.68, 25.34], [2.66, 2.68, 25.38], [2.67, 2.68, 21.59], [-0.01, 2.67, 22.69]], "relaxed_positions_A": [[0.0, 0.0, 6.57], [1.34, 1.34, 8.43], [0.0, 0.0, 10.28], [1.34, 1.34, 12.14], [0.0, 0.0, 13.99], [1.34, 1.34, 15.85], [-0.0, 0.0, 17.67], [1.34, 1.34, 19.51], [0.0, 2.67, 6.57], [-1.34, 1.34, 8.43], [0.0, 2.67, 10.28], [-1.34, 1.34, 12.14], [0.0, 2.67, 13.99], [-1.34, 1.34, 15.85], [-0.0, 2.68, 17.73], [-1.34, 1.34, 19.51], [2.66, 2.67, 33.33], [-0.01, 2.67, 33.75], [-0.01, 2.66, 30.94], [2.66, 2.66, 30.76], [-0.0, 0.0, 28.11], [-0.0, 2.68, 28.11], [-0.0, 2.68, 25.33], [2.67, 2.68, 25.38], [2.67, 2.68, 21.58], [-0.0, 2.68, 22.67]], "largest_force_eV_per_A": 0.024}, "run_times": ["structure search with the learned potential PET-MAD and D3 (26 atoms): 70 s on 16 vCPUs (AMD EPYC).", "r²SCAN+rVV10 relaxation of a slab in our DFT code, 5 runs (10 to 26 atoms): 19 to 261 s each on 16 vCPUs (AMD EPYC, Intel Xeon).", "r²SCAN+rVV10 single point of a slab in our DFT code, 5 runs (10 to 26 atoms): 12 to 523 s each on 16 vCPUs (AMD EPYC)."]}